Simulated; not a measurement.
{"formula": "Hf5Re24", "space_group": "I-43m", "property": "plasma frequency and Fermi velocity", "method": {"name": "r²SCAN", "program": "The DFT code and BoltzTraP2 26.3.1", "known_error": "In our tests on 28 metals, its plasma frequencies missed the measured ones by 13% in the median and were mostly too high, most of all in the magnets Fe and FeSn, at 1.7 and 2.6 times the measured."}, "notes": ["BoltzTraP2 interpolated the bands from 328 irreducible k-points. The sums over the Fermi surface are at 300 K, without spin–orbit coupling. The plasma frequency is Drude's, unscreened. All electrons are taken to have one mean free path λ, which isn't calculated. Correlations that make electrons heavier are left out."], "values": {"plasma_frequency_eV": 1.74, "rms_fermi_velocity_1e5_m_per_s": 1.52, "resistivity_times_mean_free_path_1e-16_ohm_m2": 26.6}, "structure": {"cell": {"a": 9.714}, "sites": [["Hf", "2a", 0, 0, 0], ["Hf", "8c", 0.186, 0.186, 0.186], ["Re", "24g", 0.0911, 0.0911, 0.7151], ["Re", "24g", 0.1404, 0.1404, 0.4639]], "relaxed_in": "r²SCAN", "starting_structure": "a calculated one from the Materials Project"}, "ground_state": {"method": "r²SCAN", "program": "dft", "energy_above_hull_meV_per_atom": 0, "magnetic_order": "none"}, "notes_on_the_results": {"notes": ["On their own k-mesh, these sums have 0.79 states per eV and atom at the Fermi level."]}, "run_times": {"this_property": ["r²SCAN single point with band energies, 9 runs (29 atoms, 5×5×5 k-mesh): from 24 s (bands at 16 k-points) to 8.5 min (bands at 320 k-points) on 16 vCPUs (Intel Xeon), summing to 30 min.", "BoltzTraP2, band interpolation and Boltzmann transport, 5 runs (29 atoms, 16 bands): from 4 s (16 irreducible k-points) to 8 s (328 irreducible k-points) on 4 vCPUs (AMD EPYC), summing to 24 s.", "Together these used 8.1 vCPU-hours."]}}